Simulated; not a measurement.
{"formula": "Pb3Sb8S15", "space_group": "C2/c", "property": "band gap", "method": {"name": "HSE06, without phonons or spin–orbit coupling, but for the values that name the coupling", "program": "dft", "known_error": "In our tests on 150 semiconductors to which it gave 1 to 4 eV, HSE06 missed the measured gap by 0.3 eV on average, and was up to about 1 eV too narrow in ionic ones."}, "notes": ["HSE06's band edges were sought on its k-mesh, at points where the ground state's bands lie at or near their edges, and where its own levels pointed to a narrower gap. So a place that symmetry doesn't fix is usually taken from those bands, and is only rough.", "The change that spin–orbit coupling makes to the gap is from HSE06 made self-consistent with it.", "In our tests on 16 gaps under 4 eV, HSE06 with the coupling was 0.2 eV narrower than measured on average, and it can be 1 eV narrower in an ionic crystal.", "Coordinates of k are in the reciprocal axes of the conventional cell."], "values": {"band_gap_eV": 2.19, "gap_type": "indirect", "valence_top_at": "zone-boundary point k = (1, 0, 0)", "conduction_bottom_at": "near k = (0.17, 0, −0.34)", "least_direct_gap_eV": 2.26, "least_direct_gap_at": "zone-boundary point k = (1, 0, 0)", "band_gap_with_spin_orbit_eV": 2.12, "gap_type_with_spin_orbit": "direct, or nearly so", "least_direct_gap_with_spin_orbit_eV": 2.12}, "measured": ["Measured: band gap 1.6 eV (fülöppite).", "Measured: band gap 1.63 eV (powder, diffuse reflectance absorption edge)."], "structure": {"cell": {"a": 13.461, "b": 11.715, "c": 17.167, "beta": 94.89}, "sites": [["Pb", "4e", 0, 0.1271, 0.25], ["Pb", "8f", 0.1912, 0.4271, 0.6675], ["Sb", "8f", 0.0883, 0.4487, 0.4194], ["Sb", "8f", 0.0934, 0.1803, 0.8433], ["Sb", "8f", 0.1296, 0.1344, 0.5056], ["Sb", "8f", 0.1383, 0.247, 0.0607], ["S", "4e", 0, 0.6833, 0.25], ["S", "8f", 0.028, 0.0819, 0.0839], ["S", "8f", 0.0315, 0.3647, 0.538], ["S", "8f", 0.0678, 0.3679, 0.1624], ["S", "8f", 0.1438, 0.0482, 0.7455], ["S", "8f", 0.1858, 0.2575, 0.3991], ["S", "8f", 0.2301, 0.3209, 0.8383], ["S", "8f", 0.235, 0.0265, 0.9653]], "relaxed_in": "r²SCAN+rVV10", "starting_structure": "a measured one from the Crystallography Open Database"}, "ground_state": {"method": "r²SCAN+rVV10", "program": "dft", "energy_above_hull_meV_per_atom": 0, "band_gap_eV": 1.76, "band_gap_with_spin_orbit_eV": 1.72, "magnetic_order": "none"}, "run_times": {"this_property": ["HSE06 single point with band energies, 2 runs (52 atoms, 4 k-points): 28 s (bands at 1 k-point) and 38 s (bands at 4 k-points) on 32 vCPUs.", "HSE06+SOC single point with band energies (52 atoms, 4 k-points, bands at 1 k-point): 3.0 min on 32 vCPUs (Intel Xeon).", "Together these used 2.2 vCPU-hours."]}}